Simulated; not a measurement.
{"property": "how strain changes a point defect's energies", "host": "B2 NiAl", "formula": "NiAl", "defect": "S on a site of Ni", "symbol": "S_Ni", "method": "Plane-wave PAW DFT, in a supercell of 128 sites with 6×6×6 k-points, Methfessel–Paxton smearing of 0.2 eV and the defect's own symmetry, at 0 K and without vibrations, dispersion or spin–orbit coupling. It started on that site and was rattled and relaxed, and no other site was searched. PBEsol relaxed the atoms to 0.005 eV/Å without strain, and to 0.01 at each strain of the series. r²SCAN and RPBE each moved the atoms again, without strain. Each method has its own lattice and elastic constants, and its cutoff's middle is 390 eV in PBEsol, 570 eV in r²SCAN and 390 eV in RPBE. Each relaxed cell was searched for lower electronic states of that symmetry. A strained one starts from the unstrained structure and magnetic order, so another form may come lower under strain. Dipoles come from the stress less the perfect supercell's, averaged over the defect's own symmetry.", "known_error": "On about 4×4×4 k-points the main method (PBEsol, or RPBE in Fe, Co and Ni) missed 63 measured volumes of solutes and vacancies in elemental metals by just over 25% of their mean size on average, with every clear sign right, which narrowly fails a mark that was set beforehand. It was worst in iron and for both vacancies that were checked, whose contractions came out about twice the measured ones. No compound was checked. The series' departures from straight lines depend on the k-mesh, and are unsure.", "definitions": "Strain and stress are positive in tension. The conventional cell's a lies along x and its b in the plane of x and y, and tensors are listed as xx, yy, zz, yz, xz and xy. The elastic dipole is minus the formation energy's slope in the strain, with the atoms' chemical potentials fixed. The relaxation volume is that energy's slope in the pressure, where 1 Å³ is 6.24 meV/GPa. It's the crystal's change of volume at a fixed number of sites. An atom's listed neighbours are only its nearest, and may leave out bonds that are over about a tenth longer. Under biaxial strain the crystal is a film on the named plane with a free face, and under uniaxial stress a bar along the named direction with free sides, both by linear elasticity.", "notes": [], "host_crystal": {"space_group": "Pm-3m", "a_b_c_Å": {"PBEsol": [2.862, 2.862, 2.862], "r²SCAN": [2.864, 2.864, 2.864], "RPBE": [2.916, 2.916, 2.916]}, "volume_per_atom_Å3": {"PBEsol": 11.72, "r²SCAN": 11.74, "RPBE": 12.4}, "bulk_modulus_GPa": {"PBEsol": 173, "r²SCAN": 176, "RPBE": 149}, "elastic_constants_in_PBEsol_GPa": {"C11": 225, "C12": 147, "C44": 128}}, "structure_in_PBEsol": {"point_group_within_0.04_Å": "m-3m", "in_words": "One S has 8 Al at 2.55 Å, and lies on a site of Ni, which in the perfect crystal has 8 neighbours at a mean 2.48 Å.", "nearest_atoms_Å": ["S 0.00 0.00 0.00", "Al 1.47 1.47 1.47", "Al -1.47 1.47 1.47", "Al -1.47 -1.47 1.47", "Al 1.47 1.47 -1.47", "Al -1.47 1.47 -1.47", "Al 1.47 -1.47 1.47", "Al -1.47 -1.47 -1.47", "Al 1.47 -1.47 -1.47"]}, "Bader_charges_and_volumes_in_PBEsol": "S -1.72 e and 19.5 Å³; the perfect host's Al +1.74 e and 6.2 Å³; the perfect host's Ni -1.74 e and 17.2 Å³", "elastic_dipole_eV": {"PBEsol": [7.1, 7.1, 7.1, 0.0, 0.0, 0.0], "r²SCAN": [7.5, 7.5, 7.5, 0.0, 0.0, 0.0], "RPBE": [6.8, 6.8, 6.8, 0.0, 0.0, 0.0]}, "relaxation_volume_Å3": {"PBEsol": 6.6, "r²SCAN": 6.8, "RPBE": 7.2}, "slopes_of_the_formation_energy": {"meV_per_%_of_biaxial_strain": {"(0 0 1)": {"PBEsol": -50, "r²SCAN": -54, "RPBE": -46}}, "meV_per_%_of_strain_under_uniaxial_stress": {"[1 0 0]": {"PBEsol": -15, "r²SCAN": -17, "RPBE": -14}}}, "agreement_of_the_methods": "Each of the defect's volumes and slopes has 3 methods. Of the 3 that aren't close to zero, they agree on every sign, and their range is a median 14% of the largest size.", "series_in_PBEsol": {"hydrostatic_pressure": {"volume_change_%": [-1.5, 0.0, 1.5], "pressure_GPa": [2.68, 0.0, -2.5], "defect": {"change_in_formation_energy_meV": [107, 0, -107], "mean_distance_from_S_to_its_8_nearest_Al_Å": [2.534, 2.55, 2.565]}}, "biaxial_strain_on_(0 0 1)": {"strain_%": [-2.0, -1.0, 0.0, 1.0, 2.0], "stress_GPa": [-3.42, -1.75, 0.0, 1.86, 3.87], "volume_change_per_unit_strain": 0.69, "defect": {"change_in_formation_energy_meV": [100, 53, 0, -50, -111], "mean_distance_from_S_to_its_8_nearest_Al_Å": [2.539, 2.544, 2.55, 2.558, 2.567]}}, "uniaxial_stress_along_[1 0 0]": {"strain_%": [-1.0, 0.0, 1.0], "stress_GPa": [-1.16, 0.0, 1.02], "volume_change_per_unit_strain": 0.21, "defect": {"change_in_formation_energy_meV": [15, 0, -14], "mean_distance_from_S_to_its_8_nearest_Al_Å": [2.548, 2.55, 2.552]}}}, "run_times": ["PBEsol relaxation, in the DFT code (128 atoms): 51 s on 32 vCPUs (AMD EPYC 9755).", "PBEsol relaxation and search for lower states of the perfect supercell, in the DFT code (128 atoms): 56 s on 32 vCPUs (AMD EPYC).", "PBEsol relaxation and search for lower states, in the DFT code (128 atoms): 92 s on 32 vCPUs (AMD EPYC).", "PBEsol relaxations and searches for lower states under strain of the perfect supercell, in the DFT code, 3 runs (128 atoms): 116 to 393 s each on 32 vCPUs (AMD EPYC).", "PBEsol relaxations and searches for lower states under strain, in the DFT code, 3 runs (128 atoms): 175 to 1,044 s each on 32 vCPUs (AMD EPYC, AMD EPYC 9755, Intel Xeon).", "r²SCAN relaxation and search for lower states of the perfect supercell, in the DFT code (128 atoms): 123 s on 32 vCPUs (AMD EPYC).", "r²SCAN relaxation and search for lower states, in the DFT code (128 atoms): 218 s on 32 vCPUs (Intel Xeon).", "RPBE relaxation and search for lower states of the perfect supercell, in the DFT code (128 atoms): 76 s on 32 vCPUs (AMD EPYC).", "RPBE relaxation and search for lower states, in the DFT code (128 atoms): 248 s on 32 vCPUs (Intel Xeon)."]}